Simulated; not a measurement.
{"formula": "Rb6HBr3F2", "space_group": "C2/m", "property": "band gap", "method": {"name": "HSE06, without phonons or spin–orbit coupling, but for the values that name the coupling", "program": "dft"}, "notes": ["Coordinates of k are in the reciprocal axes of the conventional cell."], "values": {"band_gap_eV": 4.84, "gap_type": "indirect", "valence_top_at": "zone-boundary point k = (0, 0, 0.5)", "conduction_bottom_at": "Γ", "least_direct_gap_eV": 5.05, "least_direct_gap_at": "Γ", "band_gap_with_spin_orbit_eV": 4.84}, "structure": {"cell": {"a": 7.608, "b": 13.179, "c": 7.755, "beta": 109.08}, "sites": [["Rb", "4i", 0.2767, 0, 0.8001], ["Rb", "8j", 0.2396, 0.172, 0.2034], ["H", "2a", 0, 0, 0], ["Br", "2d", 0, 0.5, 0.5], ["Br", "4h", 0, 0.1627, 0.5], ["F", "4g", 0, 0.3327, 0]], "relaxed_in": "r²SCAN+rVV10", "starting_structure": "a calculated one from the Alexandria database"}, "ground_state": {"method": "r²SCAN+rVV10", "program": "dft", "energy_above_hull_meV_per_atom": 46, "band_gap_eV": 4.14, "magnetic_order": "none"}, "notes_on_the_results": {"notes": ["Spin–orbit coupling doesn't change the gap in r²SCAN on this structure, and so is taken not to change HSE06's."], "on_the_method": {"known_error": "In our tests on ten ionic halides to which it gave 4 to 6 eV, HSE06 was 1.1 to 2.6 eV narrower than the measured band gap."}}, "run_times": {"this_property": ["HSE06 single point with band energies (12 atoms, 20 k-points, bands at 3 k-points): 9 s on 16 vCPUs (Intel Xeon).", "r²SCAN single point, 2 runs (12 atoms): 9 s (3×3×3 k-mesh) and 24 s (5×5×5 k-mesh) on 4 vCPUs (Intel Xeon).", "r²SCAN single point with band energies (12 atoms, 3×3×3 k-mesh, bands at 69 k-points): 11 s on 16 vCPUs (Intel Xeon).", "r²SCAN single point with band energies (12 atoms, 3×3×3 k-mesh, bands at 10 k-points): 12 s on 4 vCPUs (Intel Xeon).", "r²SCAN+SOC single point with band energies (12 atoms, 3×3×3 k-mesh, with a search for the band edges over many further k-points): 15 s on 16 vCPUs (Intel Xeon).", "Together these used 12 vCPU-minutes.", "Of these, the runs added for a study of the band edges with spin–orbit coupling (methods run: r²SCAN, r²SCAN+SOC) used 9.9 vCPU-minutes.", "A calculation may also rest on runs that weren't added for it."]}}